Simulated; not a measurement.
{"formula": "Sr3PdIn3Sn2", "space_group": "P-62m", "property": "Bader charges", "method": {"name": "r²SCAN, with Bader's analysis of the density", "program": "our DFT code", "known_error": "In our tests on over 100 crystals, our DFT code's and VASP's mean charges of an element differed by 0.01 e in the median, and by about 0.3 e at most, in perchlorates, where our DFT code's match a calculation with all the electrons."}, "notes": ["A Bader charge is not an oxidation state: in a salt it's usually smaller, and in an alloy it also counts how the atoms share the space.", "Our own script averages the atoms' charges, and gives any maximum of the density on a bond between two like atoms of a non-metal or metalloid to those atoms.", "Electrons between the atoms, as in an electride, count as an atom's unless the density has a maximum there.", "The values leave out spin–orbit coupling."], "values": {"mean_charges_e": {"Sr": 1.34, "Pd": -1.05, "In": -0.15, "Sn": -1.25}, "mean_basin_volumes_Å3": {"Sr": 20.2, "Pd": 27.5, "In": 28.6, "Sn": 39.2}}, "structure": {"cell": {"a": 7.792, "c": 4.803}, "sites": [["Sr", "3f", 0.4055, 0, 0], ["Pd", "1a", 0, 0, 0], ["In", "3g", 0.7705, 0, 0.5], ["Sn", "2d", "1/3", "2/3", 0.5]], "relaxed_in": "r²SCAN", "starting_structure": "a calculated one from the Alexandria database"}, "ground_state": {"method": "r²SCAN", "program": "our DFT code", "energy_above_hull_meV_per_atom": 33, "magnetic_order": "none"}, "run_times": {"this_property": ["Our DFT code, r²SCAN single point with Bader charges (9 atoms, 539 k-points): 39 s on 4 vCPUs (AMD EPYC)."]}}